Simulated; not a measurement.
{"formula": "CaZnGa2Al", "space_group": "I-4m2", "property": "orbital make-up of the electronic states", "method": {"name": "r²SCAN, with Löwdin's projections of the states", "program": "our DFT code", "known_error": "In our tests on 61 crystals, our DFT code and VASP agreed within 0.05 eV on a centre and 1 point on a share nine times in ten, but another choice of orbitals often changes a share by 10 to 60% of itself, and typically moves a centre by 0.1 eV, or by 0.3 for an early metal's d and 0.7 for a metal's p."}, "notes": ["Our DFT code projects the states on free atoms' orbitals, made orthogonal by Löwdin's method, and our own script averages over energy, so counts and shares are approximate.", "A shell's centre is the mean energy of the middle 80% of its filled states, over all its element's atoms, and its marks are the means around their 10% and 90% points. Its count includes its share of the bonds, so a formally empty shell has one too.", "In our tests against measurement (in arXiv:1505.05245 and arXiv:2007.11150), r²SCAN put the d states of Zn and Cd 1.6 to 3.2 eV too high.", "Energies are from the Fermi level, and states are counted down to −17 eV. A shell may have gaps between its marks, so its centre is a mean and needn't be a level. Weight in a distant band can pull a mark far out, and the centre too.", "Densities of states are of both spins, and are converged to about 5%, except beside narrow peaks and in dips. Those at the Fermi level are averaged over about 0.1 eV, so beside a steep edge they take in its tail.", "The rest of the states lies in shells that aren't named, such as most elements' outer s, or in no orbital, as between the atoms. Most metals' empty p shells aren't projected on, so their neighbours' counts and shares take in part of that weight.", "The empty d shell of Ca is projected on for the shares, and not for the counts.", "The d shell of Ca is wide enough to take in part of the neighbours' states, so its weight at the Fermi level can be too high."], "structure": {"cell": {"a": 4.155, "c": 11.052}, "sites": [["Ca", "2a", 0, 0, 0], ["Zn", "2c", 0, 0.5, 0.25], ["Ga", "4e", 0, 0, 0.3884], ["Al", "2d", 0, 0.5, 0.75]], "relaxed_in": "r²SCAN", "starting_structure": "a calculated one from the Alexandria database"}, "values": {"filled_shells": {"Zn 3d": {"electrons_per_atom": 9.9, "centre_eV": -7.78, "lower_mark_eV": -8.1, "upper_mark_eV": -7.4}, "Ga 4s": {"electrons_per_atom": 1.2, "centre_eV": -7.12, "lower_mark_eV": -9.6, "upper_mark_eV": -2.8}, "Ga 4p": {"electrons_per_atom": 2.9, "centre_eV": -3.0, "lower_mark_eV": -7.1, "upper_mark_eV": -0.8}, "Al 3p": {"electrons_per_atom": 2.4, "centre_eV": -3.94, "lower_mark_eV": -8.6, "upper_mark_eV": -1.1}}, "states_at_the_fermi_level_per_eV_per_atom": 0.18, "mean_states_per_eV_per_atom_in_ranges_from_the_fermi_level": {"−1.5 to 0 eV": 0.3, "−0.3 to 0 eV": 0.18, "0 to 0.3 eV": 0.2, "0 to 1.5 eV": 0.29}, "shares_at_the_fermi_level_percent": {"Ga 4p": 48, "Ca 3d": 23, "Al 3p": 11, "Ga 4s": 3, "Zn 3d": 1, "the rest": 14}, "states_at_the_fermi_level_per_eV_per_atom_of_its_element": {"Ca 3d": 0.21, "Zn 3d": 0.009, "Ga 4s": 0.013, "Ga 4p": 0.22, "Al 3p": 0.098}}, "ground_state": {"method": "r²SCAN", "program": "our DFT code", "energy_above_hull_meV_per_atom": 0, "magnetic_order": "none"}, "notes_on_the_results": {"notes": ["Within 1.5 eV of the Fermi level the density of states, per eV and atom and averaged over about 0.1 eV, is highest (0.45) at the lower end of that range. Within 1.5 eV of the Fermi level it is lowest (0.17) at +0.40 eV."]}, "run_times": {"this_property": ["Our DFT code, r²SCAN single point with density of states, 2 runs (5 atoms, 9×9×9 k-mesh, 17×17×17 k-mesh for the density of states): 86 to 88 s each on 4 vCPUs (AMD EPYC).", "Of these, the runs added for the analysis of the shells (methods run: r²SCAN) used 5.9 vCPU-minutes.", "Of these, the runs added for the analysis of the Fermi level (methods run: r²SCAN) used 5.7 vCPU-minutes.", "A calculation may also rest on runs that weren't added for it."]}}